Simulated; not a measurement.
{"formula": "NiTa3S6", "space_group": "P6_322", "property": "surface energy and work function", "of": {"face": "(0 0 0 1)", "terminations": ["Ni, with 3 S at 1.45 Å beneath it as cut", "3 S, with 3 Ta at 1.56 Å beneath it as cut"]}, "method": {"name": "r²SCAN on a slab", "program": "dft", "known_error": "In our r²SCAN tests on four faces of Fe and Ni, work functions were 0.25 to 1.0 eV too low, and Fe's mean surface energy matched measurement; other magnets' are untested."}, "notes": ["Those differ slightly, which adds to the error of any difference between the runs, and can by itself fail a check.", "The slab was started in the crystal's magnetic order, and no other was tried at the face.", "The surface stress is rough: in our test on one face of a metal, it went from 0.8 to 1.9 N/m with the mesh and the thickness.", "The moments are sizes, for each element's outermost atoms, however deep those lie. Each is within a sphere whose radius is about 0.4 of its atom's shortest bond, so a change in that bond at the face changes the value by that alone.", "The cut breaks 10.4 Ni–S (2.41 Å) and 3.5 Ni–Ta (3.04 Å) bonds per nm², for the two new faces together.", "The slab's two sides differ, so its energy and stress are their means, and any pair of numbers is in the order of the terminations.", "The slab is bare and stoichiometric. A learned potential (PET-OMat) chose its cut and starting positions, from which r²SCAN relaxed it, with its middle held. A reconstruction may have been missed, and no other thickness was tried.", "The values leave out spin–orbit coupling.", "The remaining notes are on the crystal's structure and ground state.", "Without a U, r²SCAN can turn an insulating sulfide or selenide with moments into a metal, as r²SCAN did GaV₄S₈ in our tests, though most such metals had no gap in HSE06 either.", "r²SCAN can give a metal moments that are too large, or that the real one lacks, and can choose the wrong order."], "structure": {"cell": {"a": 5.768, "c": 12.02}, "sites": [["Ni", "2c", "1/3", "2/3", 0.25], ["Ta", "2a", 0, 0, 0], ["Ta", "4f", "1/3", "2/3", 0.5028], ["S", "12i", -0.0005, 0.3324, 0.8703]], "relaxed_in": "r²SCAN", "starting_structure": "a calculated one from the Materials Cloud three-dimensional crystals database, as copied in the data set Massive Atomic Diversity", "slab": {"atoms": 20, "thickness_A": 12.0, "surface_cell": {"a": 5.77, "b": 5.77, "gamma": 120.0}}}, "values": {"mean_surface_energy_J_per_m2": 0.56, "work_function_eV": [3.99, 5.99], "mean_tensile_surface_stress_averaged_over_directions_N_per_m": -0.3, "outer_atoms_move_out_from_slab_middle_A": [{"Ni": -0.46}, {"S": -0.01}], "moment_within_spheres_of_topmost_atoms_μB": [{"Ni": 0.62}, {"Ni": 1.15}], "their_moment_within_spheres_in_the_crystal_μB": [{"Ni": 1.19}, {"Ni": 1.19}]}, "ground_state": {"method": "r²SCAN", "program": "dft", "energy_above_hull_meV_per_atom": 0, "magnetic_order": "antiferromagnetic"}, "notes_on_the_results": {"notes": ["Another cut of this face gives 0.52 J/m²."]}, "run_times": {"this_property": ["The learned potential PET-OMat, first guess at the structure, which DFT may not use (20 atoms): 11 s on 4 vCPUs (AMD EPYC).", "The learned potential PET-OMat, screening and relaxations of candidate slabs, 4 runs: from 57 s (at most 96 atoms, 1 face) to 7.5 min (at most 150 atoms, 5 faces) on 16 vCPUs, summing to 12 min.", "r²SCAN relaxation in a fixed cell (20 atoms, 49 k-points, spin-polarised, cell with vacuum, 4 steps): 2.3 min on 4 vCPUs (Intel Xeon Platinum 8488C).", "r²SCAN relaxation in a fixed cell (40 atoms, 28 k-points, spin-polarised, cell with vacuum, 5 steps): 8 s on one H100 GPU.", "r²SCAN relaxation in a fixed cell, 4 runs (60 atoms, 21 k-points, spin-polarised, cell with vacuum): from 4.0 min (6 steps) to 7.5 min (7 steps) on 16 vCPUs (AMD EPYC), summing to 24 min.", "r²SCAN single point, 6 runs (spin-polarised): from 40 s (20 atoms, 600 k-points) to 4.9 min (20 atoms, 750 k-points) on 16 vCPUs (AMD EPYC), summing to 17 min.", "r²SCAN single point, 2 runs (60 atoms, 50 k-points, spin-polarised, cell with vacuum): 5.0 to 24 min each on 32 vCPUs.", "r²SCAN single point, 2 runs (spin-polarised): 29 min (40 atoms, 360 k-points) and 68 min (60 atoms, 50 k-points, cell with vacuum) on 16 vCPUs (AMD EPYC).", "Together these used 55 vCPU-hours and 8 s of an H100.", "These runs were for 6 cuts of its faces together."]}}